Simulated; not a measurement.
{"formula": "Fe2Ni5Rh5", "space_group": "C2/m", "property": "orbital make-up of the electronic states", "method": {"name": "r²SCAN, with Löwdin's projections of the states", "program": "our DFT code", "known_error": "In our tests on 61 crystals, our DFT code and VASP agreed within 0.05 eV on a centre and 1 point on a share nine times in ten, but another choice of orbitals often changes a share by 10 to 60% of itself, and typically moves a centre by 0.1 eV, or by 0.3 for an early metal's d and 0.7 for a metal's p."}, "notes": ["Our DFT code projects the states on free atoms' orbitals, made orthogonal by Löwdin's method, and our own script averages over energy, so counts and shares are approximate.", "A shell's centre is the mean energy of the middle 80% of its filled states, over all its element's atoms, and its marks are the means around their 10% and 90% points. Its count includes its share of the bonds, so a formally empty shell has one too.", "Energies are from the Fermi level, and states are counted down to −12 eV. A shell may have gaps between its marks, so its centre is a mean and needn't be a level. Weight in a distant band can pull a mark far out, and the centre too.", "Densities of states are of both spins, and are converged to about 5%, except beside narrow peaks and in dips. Those at the Fermi level are averaged over about 0.1 eV, so beside a steep edge they take in its tail.", "The rest of the states lies in shells that aren't named, such as most elements' outer s, or in no orbital, as between the atoms. Most metals' empty p shells aren't projected on, so their neighbours' counts and shares take in part of that weight.", "The remaining notes are on the crystal's structure and ground state.", "r²SCAN puts the magnetic metals Cr, Fe and Co too low in energy beside many of their compounds, so one that has been made can seem unstable, most of all where that element is among its competing phases.", "r²SCAN can give a metal moments that are too large, or that the real one lacks, and can choose the wrong order."], "caution": "The crystal's structure or ground state is in some doubt; see the notes after the results.", "structure": {"cell": {"a": 11.191, "b": 3.689, "c": 8.107, "beta": 117.08}, "sites": [["Fe", "4i", 0.3405, 0, 0.0037], ["Ni", "2a", 0, 0, 0], ["Ni", "4i", 0.0809, 0, 0.7514], ["Ni", "4i", 0.1645, 0, 0.5003], ["Rh", "2d", 0, 0.5, 0.5], ["Rh", "4i", 0.2504, 0, 0.2409], ["Rh", "4i", 0.4167, 0, 0.749]], "relaxed_in": "r²SCAN", "starting_structure": "a calculated one from the Alexandria database"}, "values": {"filled_shells": {"Fe 3d": {"electrons_per_atom": 6.5, "centre_eV": -3.45, "lower_mark_eV": -5.3, "upper_mark_eV": -1.0}, "Ni 3d": {"electrons_per_atom": 8.7, "centre_eV": -2.16, "lower_mark_eV": -4.2, "upper_mark_eV": -0.7}, "Rh 4d": {"electrons_per_atom": 8.3, "centre_eV": -2.94, "lower_mark_eV": -5.2, "upper_mark_eV": -0.6}}, "states_at_the_fermi_level_per_eV_per_atom": 0.8, "mean_states_per_eV_per_atom_in_ranges_from_the_fermi_level": {"−1.5 to 0 eV": 1.61, "−0.3 to 0 eV": 0.97, "0 to 0.3 eV": 0.85, "0 to 1.5 eV": 0.81}, "shares_at_the_fermi_level_percent": {"Rh 4d": 43, "Ni 3d": 39, "Fe 3d": 9, "the rest": 9}, "states_at_the_fermi_level_per_eV_per_atom_of_its_element": {"Fe 3d": 0.44, "Ni 3d": 0.74, "Rh 4d": 0.83}}, "ground_state": {"method": "r²SCAN", "program": "our DFT code", "energy_above_hull_meV_per_atom": 53, "magnetic_order": "ferromagnetic"}, "notes_on_the_results": {"notes": ["Within 1.5 eV of the Fermi level the density of states, per eV and atom and averaged over about 0.1 eV, is highest (2.10) at −1.40 eV. Within 1.5 eV of the Fermi level it is lowest (0.73) at +0.60 eV.", "The remaining notes are on the crystal's structure and ground state.", "The ground state leaves out spin–orbit coupling, which is strong on Rh, and can change or remove the moments, and with them the order and any gap."]}, "run_times": {"this_property": ["Our DFT code, r²SCAN single point with density of states (12 atoms, 11×11×11 k-mesh, 20×20×20 k-mesh for the density of states, spin-polarised): 13 min on 16 vCPUs (Intel Xeon)."]}}